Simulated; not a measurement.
{"formula": "IrP3O9", "space_group": "P-1", "property": "point defect", "of": {"defect": "Ir vacancy", "site": ["Ir", "1a", 0, 0, 0]}, "method": {"name": "r²SCAN supercell at one k-point, searched from several starting structures in PBEsol, corrected for its size, and set against HSE06's band edges", "program": "VASP 6.6.1, with our DFT code for the band edges and the permittivity, and pydefect 0.10.1 for the correction", "known_error": "This sort of defect wasn't checked systematically, but donors' levels deeper than 0.1 eV were 0.4 eV from measured ones on average, and anion vacancies' 0.6 eV, and localised holes were up to 0.8 eV too deep; formation energies were 0.5 eV off for Schottky and Frenkel pairs, nearly all in halides, and a like calculation of neutral oxygen vacancies was 0.8 eV off."}, "notes": ["The remaining notes are on the crystal's structure and ground state.", "In our tests on compounds of Rh, Ir, Pd, Pt or Au with oxygen or a halogen, the gap in r²SCAN was typically 30 to 50% narrower than HSE06's, which may itself be too wide.", "With spin–orbit coupling a gap in r²SCAN is usually too narrow, so it needn't be nearer the real one than the gap without."], "caution": "Some of these results are doubtful; see the notes after them.", "values": {"host_band_gap_eV": 4.24, "stable_charges": [-1, -2, -3], "further_charges_may_be_stable": true, "transition_levels": [{"charges": "-1/-2", "above_valence_band_eV": null, "below_conduction_band_eV": null}, {"charges": "-2/-3", "above_valence_band_eV": 2.64, "below_conduction_band_eV": 1.59, "kind": "hole localised at the defect"}], "formation_energy_with_fermi_level_at_valence_band_top_eV": {"-1": null, "-2": 5.11, "-3": 7.75}, "formation_energy_with_fermi_level_in_mid_gap_eV": 0.87, "growth_for_these_energies": {"favours_the_defect": "most", "chemical_potentials_from_elements_at_0_K_eV": {"Ir": -1.35}, "in_equilibrium_with": ["O₂ gas at 1000 K and 1 bar", "solid P₂O₅ from the Materials Project"]}, "opposite_growth": {"chemical_potentials_from_elements_at_0_K_eV": {"Ir": 0.0}, "in_equilibrium_with": ["elemental Ir"], "adds_to_formation_energy_eV": 1.35}, "unpaired_electrons": {"-2": 1, "-3": 0}, "capture_of_a_carrier": {"charge_before": -2, "captures": "electron", "zero_phonon_line_eV": 1.59, "relaxation_energy_eV": 0.7, "mean_phonon_energy_meV": 115, "huang_rhys_factor": 6.1, "classical_barrier_to_nonradiative_capture_eV": 0.29, "emission_peak_if_radiative_eV": 0.89, "emission_width_at_300_K_eV": 0.67}}, "structure": {"cell": {"a": 5.012, "b": 7.053, "c": 10.382, "alpha": 98.48, "beta": 92.13, "gamma": 92.15}, "sites": [["Ir", "1a", 0, 0, 0], ["Ir", "1g", 0, 0.5, 0.5], ["P", "2i", 0.2363, 0.3076, 0.2303], ["P", "2i", 0.4767, 0.0478, 0.8202], ["P", "2i", 0.4997, 0.3349, 0.6411], ["O", "2i", 0.0858, 0.2925, 0.3505], ["O", "2i", 0.0904, 0.2688, 0.1003], ["O", "2i", 0.1873, 0.0789, 0.8429], ["O", "2i", 0.2042, 0.3538, 0.6254], ["O", "2i", 0.3297, 0.8779, 0.0689], ["O", "2i", 0.3385, 0.6613, 0.4769], ["O", "2i", 0.3807, 0.5133, 0.2387], ["O", "2i", 0.452, 0.8608, 0.3062], ["O", "2i", 0.485, 0.1721, 0.2305]], "relaxed_in": "r²SCAN", "starting_structure": "a calculated one from the Materials Project"}, "ground_state": {"method": "r²SCAN", "program": "our DFT code", "energy_above_hull_meV_per_atom": 0, "magnetic_order": "none"}, "notes_on_the_results": {"notes": ["Charges from +1 to −3 were calculated, in a supercell of 104 atoms whose images lie 11.7 Å apart. There, at one mean-value k-point, away from Γ, VASP relaxed 19 defect structures with PBEsol, and then, with r²SCAN, the best at each charge that the defect held. A relaxation stops, often at its first step in the second functional, once it is predicted to gain under 4 meV more in the first or 8 meV in the second, and that gain is counted. One that runs out of steps may have up to 50 meV left. The size correction (after Kumagai and Oba) uses a static permittivity of 4.5 to 4.6 by axis. Of two sites it is on the one that is lowest at a charge of −3, by 0.06 eV in PBEsol. Its other charges were started only there, and on another site its levels may differ.", "Aligned by the mean electrostatic potential, HSE06's valence-band top lies 0.95 eV below r²SCAN's, and its conduction-band bottom 0.57 eV above r²SCAN's, whose gap is 2.71 eV with the supercell's settings. These values leave out spin–orbit coupling, which narrows the ground state's gap by 0.15 eV. Unless it is said below, a deep level stays put while those edges move, so its depth changes by that edge's shift.", "The level (−1/−2) isn't given: a further hole may well be held like the one before it, but this method can't show how deeply. At the level (−2/−3) the hole is localised on a single Ir (one with 6 O neighbours). Its energy is taken from the orbital that it empties, in the distorted cell with that orbital filled, since r²SCAN would spread it out, and moves with the valence-band top from r²SCAN to HSE06. It isn't known whether the defect can turn positive.", "At a charge of −3, its 6 nearest O (at first 2.05 Å away) move by up to 0.7 Å outwards. At a charge of −2 the defect has the localised hole. 72% of its orbital is on one Ir, with 11% on one O nearby. The Ir's 6 bonds to O, of 2.03 to 2.09 Å, shorten by between 0.01 and 0.08 Å.", "At a charge of −2 the defect can capture an electron from the conduction-band bottom, which frees 1.59 eV. The atoms then move, by 1.6 amu^½ Å in mass-weighted distance, and give 0.70 eV to phonons, so the emission peaks at 0.89 eV. Of that relaxation, 0.26 eV is the correction for the cell's size, mostly for the ions' polarisation beyond it. The motion and its forces are only those within the cell. By the forces that set off that motion, the phonons' mean energy is 115 meV, and so the Huang–Rhys factor is 6.1. That makes the band 0.67 eV wide at half its height in the cold, and 0.67 eV at 300 K. The two states' parabolas cross 0.29 eV up, which is the classical barrier to capture without light. Any error in HSE06's gap passes into these energies. Stiff modes rule the phonons' mean energy, so the Huang–Rhys factor is a lower bound. The electron is taken from its band's edge, though by this method it first traps itself in this crystal, by 1.13 eV, which would lower the zero-phonon line by as much. In our tests in GaN, this method's emission peaks were 0.15 to 0.9 eV too low.", "At a charge of +1 and −1 at least one starting structure didn't settle, or rearranged the whole cell, and is left out. At a charge of −1 or above, the vacancy's holes can bond the anions around it in many ways. So further starting structures brought those anions together, or moved one towards the empty site. The most promising new structures, if any, were also relaxed in r²SCAN, and count where it finds them clearly lower. A still lower one isn't ruled out.", "By this method a hole also traps itself in the perfect crystal, by 0.55 eV, so no more than the rest of its depth binds it to the defect. Whether a charge more positive than −1 is stable isn't known, since that turns on an energy that this method can't give.", "These numbers aren't settled, and are only for information. With the Fermi level at the valence-band top, the formation energy came out at 4.61 eV or less at a charge of 0 and 4.86 eV or less at −1. A bound isn't a run's energy, but that of the next charge with a weakly bound carrier added.", "O₂ is taken as no richer than at 1000 K and 1 bar, and all else is at 0 K. With the Fermi level less than 1.68 eV below the conduction-band bottom its energy is below zero, so it would form until it had pushed the Fermi level back.", "The size correction reaches 3.6 eV, so the energy at a charge of −3 is less sure. In such a compound of Ir, HSE06's gap may be too wide as well as too narrow, and the levels' depths err with it. The edges' error also passes into the formation energies of charged states, and of those with a shallow or localised carrier."]}, "run_times": {"this_property": ["Our DFT code, r²SCAN single point (26 atoms, 30 k-points): 19 s on 4 vCPUs (AMD EPYC).", "Our DFT code, HSE06 single point with band energies (26 atoms, 30 k-points, bands at 6 k-points): 3.2 min on 16 vCPUs (AMD EPYC).", "Our DFT code, r²SCAN single point with band energies (26 atoms, 64 k-points, bands at 4 k-points): 11 s on 16 vCPUs (AMD EPYC).", "Our DFT code, r²SCAN DFPT Γ-point phonons, permittivity and Born charges with their ground state (26 atoms, 48 k-points, further k-points of its own for the field's response): 98 s on 16 vCPUs (AMD EPYC).", "pydefect, finite-size charge corrections, 25 runs: 2 to 3 s each on 4 vCPUs, summing to 53 s.", "Its runs, timed or not, include those on the perfect crystal, and any on an element, but not those behind its hull of competing phases."]}}